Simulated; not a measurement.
{"step": "SiCl* → Cl* + Si*", "face": "ScSi(010)", "about": "Part of a network of reactions for the thermal atomic layer deposition of ScSi on itself. The slab was cut from the crystal at rev-vdW-DF2's lattice (a = 3.975, b = 9.870, c = 3.658 Å), and is 7.6 Å thick, with its lowest 50% of atoms held and Sc and Si outermost. In rev-vdW-DF2 it had the lowest surface energy of 26 endings of 9 low-index faces that aren't polar, each in its smallest cell, at chemical potentials midway between those of the film's equilibria with its two neighbouring solids. In rev-vdW-DF2's tests of this slab with Cl, CO and an adatom, a finer k-mesh than the energies' moved an energy of adsorption by up to 0.01 eV (0.6%), a wider cell (where the site was the same) by 0.007 eV (0.3%), and more held layers by 0.02 eV (1.1%), where the percentages are of those energies' mean size. Its low work function can bring the program's warning of density in the vacuum, but 7.5 Å more vacuum moved the energies of HN(CH₃)₂, CH₃ and Br by at most 0.001 eV (0.1% of their binding).", "method": "Plane-wave PAW DFT in our DFT code. rev-vdW-DF2 made the structures and vibrations, from starts that learned potentials proposed, and r²SCAN+rVV10, optB88-vdW and RPBE are single points on those structures. optB88-vdW is close kin to rev-vdW-DF2, so their agreement shows little, and RPBE has no dispersion, so it binds large fragments too weakly. A star marks what is adsorbed. Each fragment is alone in its cell on a clean face, where a film that grows is crowded and rough. Energies are electronic, with no zero-point energy unless they say so. The slab is Sc32Si32, with its lowest 32 atoms held, in a cell of 1.16 nm² by 25 Å, with a dipole correction. Its k-mesh is 2×2 shifted for structures and 3×3 for energies, which are extrapolated from a Gaussian smearing of 0.2 eV. Each energy had a search for lower electronic states. rev-vdW-DF2's also tested for a magnet, and the other methods have spin only where it found one. Wavenumbers are with the slab held still, so by the reduced mass the stretch of a bond to one of its atoms is too low, by up to about half where that atom is much the lighter. Reactants and products are each at their lowest found, and apart, from runs that aren't among those timed here. Atoms count as bonded within 1.22 times the sum of their covalent radii plus 0.1 Å, and hollows of different stacking aren't told apart.", "search": "The learned potential PET-MAD began 18 scans and 40 guesses with the bonds half made, and refined the lowest. Another learned potential climbed from 32 copies of the lowest tops. DFT tried 3 of the lowest paths, and a lower one may exist. Moves between sites and conformers are taken to be faster than the step. One calculator jumped between all these structures, which is the likely cause of any warning on its trajectory's energy.", "known_errors": ["Against 15 barriers of small molecules on Ru, Rh, Ir and NiAl, derived from measurements (three are those of functionals that match molecular beams, one of them RPBE), the mean absolute error was 0.41 eV (46% of the mean size) in rev-vdW-DF2, 0.50 (55%) in r²SCAN+rVV10, 0.35 (39%) in optB88-vdW and 0.16 (18%) in RPBE. On average rev-vdW-DF2 put the 7 from the gas 0.56 eV (77%) too low, the 5 splittings on the surface 0.29 eV (31%) too low and the 3 recombinations 0.28 eV (22%) too high. In rev-vdW-DF2, 29 differences between them of over 0.2 eV (0.87 on average) were 58% off, and 86% had the right sign. So rev-vdW-DF2 missed our pass mark (0.2 eV and 25%, with differences under 50% off and 85% right in sign). RPBE met it. Trends between faces are barely tested. No measured case had a halogen, a precursor or a large ligand, or was on Mo or a silicide.", "A random 162 steps were searched again on PET-MAD alone, about three times as hard and from another seed. In rev-vdW-DF2 its top was over 0.1 eV lower (about 14% of a typical barrier) in 24, and that much higher in 11. Only 10 of the lower ones were converged saddles that lead to the products, and those were at most 0.5 eV lower.", "As a test of the program alone, VASP made r²SCAN+rVV10 single points on the same structures for 1099 steps of smaller fragments without spin. Its barriers differed from our DFT code's by a mean 0.004 eV (0.6% of their mean size), and by at most 0.03."], "outcome": "The top is a saddle that was converged on DFT's forces, with a negative curvature along its mode. DFT relaxations from its two sides gave the structures before and after it. Those could stop at 0.05 eV/Å, so either may be a shelf and no true minimum. The Si–Cl distance is already 2.93 Å in the minimum before this saddle, as such a bond is stretched in the reactant too.", "top_above_the_reactants_eV": {"rev-vdW-DF2": 0.02, "r²SCAN+rVV10": -0.02, "optB88-vdW": 0.0, "RPBE": -0.04, "range": "0.06 eV, of values near zero (0.04 eV without RPBE)"}, "reaction_energy_eV": {"rev-vdW-DF2": -1.16, "r²SCAN+rVV10": -1.39, "optB88-vdW": -1.19, "RPBE": -1.32, "range": "0.23 eV, 18% of their mean size (0.23 eV without RPBE)", "signs": "agree"}, "rates": {"about": "By transition-state theory, at kT/h over the highest in free energy of the top and the two sides, with no tunnelling, diffusion or count of equivalent paths. Where two fragments meet, a constant is per site, and is to be multiplied by both coverages. The adsorbate's atoms vibrate harmonically on a rigid slab, with imaginary modes and those under 50 cm⁻¹ raised to that, which understates the entropy of what is loosely bound.", "°C": [200, 300, 400], "forward": {"rev-vdW-DF2_zero_point_change_to_the_top_eV": 0.0, "rev-vdW-DF2_prefactor_over_the_top_at_300_°C_per_s": "1.5e+12", "log10_rate_constant_per_s": {"rev-vdW-DF2": [11.9, 12.0, 12.0], "r²SCAN+rVV10": [12.4, 12.4, 12.4], "optB88-vdW": [12.1, 12.2, 12.2], "RPBE": [12.6, 12.5, 12.5], "range": [0.7, 0.5, 0.5], "range_without_RPBE": [0.5, 0.4, 0.4]}}, "backward": {"rev-vdW-DF2_zero_point_change_to_the_top_eV": -0.01, "rev-vdW-DF2_prefactor_over_the_top_at_300_°C_per_s": "2.7e+12", "log10_rate_constant_per_s": {"rev-vdW-DF2": [-0.1, 2.1, 3.6], "r²SCAN+rVV10": [-2.0, 0.5, 2.3], "optB88-vdW": [-0.2, 2.0, 3.6], "RPBE": [-1.2, 1.2, 2.9], "range": [1.9, 1.6, 1.3], "range_without_RPBE": [1.9, 1.6, 1.3]}}}, "in_rev-vdW-DF2": {"apart": {"SiCl*": "Si to 2 Sc and 1 Si; Cl to 2 Sc", "Cl*": "Cl to 2 Sc", "Si*": "Si to 4 Sc and 1 Si"}, "along_the_path": {"before": {"eV_against_the_top_on_the_structures_mesh": -0.09, "parting_Si1–Cl2_Å": 2.93, "bonded": "Si to 2 Sc and 1 Si; Cl to 2 Sc"}, "top": {"eV_against_the_top_on_the_structures_mesh": 0.0, "parting_Si1–Cl2_Å": 3.17, "bonded": "Si to 4 Sc and 1 Si; Cl to 1 Sc"}, "after": {"eV_against_the_top_on_the_structures_mesh": -0.66, "parting_Si1–Cl2_Å": 4.63, "bonded": "Si to 4 Sc and 1 Si; Cl to 2 Sc"}}, "at_the_top": {"bonds_to_the_slab_Å": {"Si1–Si(s)": [2.29], "Si1–Sc(s)": [2.74, 2.76, 3.23, 3.29], "Cl2–Sc(s)": [2.45]}, "bader_charge_e": -1.33, "bader_charges_e": {"Si1": -0.6, "Cl2": -0.73}, "work_function_eV": {"clean": 2.93, "with_it": 3.91}, "d_band_centre_of_the_bonded_atoms_when_clean_eV": 1.38, "largest_move_of_a_slab_atom_Å": 0.25, "wavenumbers_cm-1": "63i 77 161 181 226 318", "structure_Å": "Si1 0.00 0.00 1.58; Cl2 -2.67 1.54 2.35; Si(s) -0.38 0.29 -0.66; Sc(s) 2.27 0.29 0.09; Sc(s) -2.98 0.35 0.23; Sc(s) -0.13 -2.33 0.10; Sc(s) -0.63 2.84 0.19"}}, "notes": ["In RPBE the top lies below the reactants or the products, so the barrier is only the rise to the higher of those."], "run_times": ["a search for a fragment's poses with the learned potential PET-MAD (66 atoms): 267 s on 16 vCPUs (Intel Xeon).", "a search for a step's saddles with the learned potential PET-MAD (66 atoms): 641 s on 16 vCPUs (AMD EPYC).", "rev-vdW-DF2 search for a saddle and its ends in our DFT code, with the learned potential PET-MAD choosing the steps, 4 runs (66 atoms): 150 to 1,832 s each on 16 vCPUs (AMD EPYC, Intel Xeon).", "rev-vdW-DF2 relaxation of a slab in our DFT code (64 atoms): 66 s on 16 vCPUs (Intel Xeon).", "rev-vdW-DF2 single point on a slab in our DFT code, with a search for lower electronic states, 3 runs (64 to 66 atoms): 26 to 438 s each on 16 vCPUs (AMD EPYC, Intel Xeon).", "r²SCAN+rVV10 single point on a slab in our DFT code, with a search for lower electronic states, 2 runs (64 to 66 atoms): 99 to 126 s each on 16 vCPUs (AMD EPYC).", "optB88-vdW single point on a slab in our DFT code, with a search for lower electronic states, 2 runs (64 to 66 atoms): 34 to 72 s each on 16 vCPUs (AMD EPYC, Intel Xeon).", "RPBE single point on a slab in our DFT code, with a search for lower electronic states, 2 runs (64 to 66 atoms): 48 to 55 s each on 16 vCPUs (Intel Xeon).", "searches for saddles and their ends with a learned potential, and not DFT (66 atoms): 25 s on one shared H100.", "rev-vdW-DF2 force constants of an adsorbate by finite differences in our DFT code (66 atoms): 177 s on 16 vCPUs (Intel Xeon)."]}